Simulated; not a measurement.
{"formula": "(NO2)ClO4", "space_group": "C2/c", "property": "band gap under pressure", "method": {"name": "r²SCAN+rVV10, from cells of slightly less and more volume with the shape and atoms relaxed, at 0 K", "program": "dft", "known_error": "In our tests of r²SCAN on nine mostly stiff crystals without moments, the gap's dE/d ln V was on average 1.0 eV from the measured one and its dE/dP 7 meV per GPa, though a soft crystal's error per GPa can be many times that."}, "notes": ["Its molecules, chains or layers are only weakly bound to one another, so the modulus, and any slope per GPa, is rough.", "The remaining notes are on the crystal's structure and ground state.", "In a crystal of molecules, the gap in r²SCAN+rVV10 was typically 35 to 45% narrower than by G₀W₀ in our tests."], "caution": "Some of these results are doubtful; see the notes after them.", "structure": {"cell": {"a": 8.924, "b": 6.95, "c": 7.124, "beta": 113.81}, "sites": [["N", "4e", 0, 0.1666, 0.25], ["Cl", "4e", 0, 0.6801, 0.25], ["O", "8f", 0.0539, 0.1956, 0.6249], ["O", "8f", 0.134, 0.439, 0.8803], ["O", "8f", 0.1355, 0.1664, 0.2972]], "relaxed_in": "r²SCAN+rVV10", "starting_structure": "a calculated one from the Materials Project"}, "values": {"gap_slope_with_pressure_meV_per_GPa": 98.2, "gap_slope_with_log_volume_eV": -2.12, "least_direct_gap_slope_with_log_volume_eV": -2.14, "hydrostatic_bulk_modulus_GPa": 21.6}, "ground_state": {"method": "r²SCAN+rVV10", "program": "dft", "energy_above_hull_meV_per_atom": 123, "band_gap_eV": 2.41, "magnetic_order": "none"}, "notes_on_the_results": {"notes": ["With 2% less and more volume (steps of 0.02 in ln V), and the shape and atoms relaxed, the pressure changes by +0.47 and −0.40 GPa, which is a bulk modulus of 21.6 GPa. Each 1% of volume changes a by 0.33%, b by 0.24% and c by 0.28%, and the angles too.", "The r²SCAN+rVV10 gap changes by +43 meV when squeezed and by −42 meV when stretched, so dE/d ln V is −2.12 eV and dE/dP is 98.2 meV per GPa.", "The least direct gap changes by +43 meV when squeezed and by −43 meV when stretched, so its dE/d ln V is −2.14 eV and its dE/dP is 99.4 meV per GPa.", "A small strain leads to a lower energy, so the structure may be unstable, and these results are for it with its symmetry kept."]}, "run_times": {"this_property": ["r²SCAN+rVV10 relaxation in a fixed cell, 9 runs (16 atoms, 216 k-points): from 8 s (4 steps) to 37 s (6 steps) on 16 vCPUs, summing to 3.2 min.", "r²SCAN+rVV10 single point with band energies, 3 runs (16 atoms, 48 k-points, bands at 64 k-points): 5 to 10 s each on 16 vCPUs, summing to 23 s.", "Together these used 57 vCPU-minutes."]}}